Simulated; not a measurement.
{"step": "CH2CN* → CHCN* + H*", "face": "Mo(110)", "about": "Part of a network of reactions for the thermal atomic layer deposition of Mo on itself. The slab was cut from the crystal at rev-vdW-DF2's lattice (a = 3.149 Å), and is 6.7 Å thick, with its lowest 50% of atoms held. In rev-vdW-DF2's tests of this slab with Cl, CO and an adatom, a finer k-mesh than the energies' moved an energy of adsorption by up to 0.03 eV (1.5%), a wider cell (where the site was the same) by 0.02 eV (0.8%), and more held layers by 0.02 eV (0.9%), where the percentages are of those energies' mean size. ", "method": "Plane-wave PAW DFT in our DFT code. rev-vdW-DF2 made the structures and vibrations, from starts that learned potentials proposed, and r²SCAN+rVV10, optB88-vdW and RPBE are single points on those structures. optB88-vdW is close kin to rev-vdW-DF2, so their agreement shows little, and RPBE has no dispersion, so it binds large fragments too weakly. A star marks what is adsorbed. Each fragment is alone in its cell on a clean face, where a film that grows is crowded and rough. Energies are electronic, with no zero-point energy unless they say so. The slab is Mo64, with its lowest 32 atoms held, in a cell of 1.12 nm² by 22.5 Å, with a dipole correction. Its k-mesh is 2×2 shifted for structures and 3×3 for energies, which are extrapolated from a Gaussian smearing of 0.2 eV. Each energy had a search for lower electronic states. rev-vdW-DF2's also tested for a magnet, and the other methods have spin only where it found one. Wavenumbers are with the slab held still, so by the reduced mass the stretch of a bond to one of its atoms is too low, by up to about half where that atom is much the lighter. Reactants and products are each at their lowest found, and apart, from runs that aren't among those timed here. Atoms count as bonded within 1.22 times the sum of their covalent radii plus 0.1 Å, and hollows of different stacking aren't told apart.", "search": "The learned potential PET-MAD began 18 scans and 40 guesses with the bonds half made, and refined the lowest, which it also tried at 24 other places. Another learned potential climbed from 32 copies of the lowest tops. DFT tried 1 of the lowest paths, and a lower one may exist. Moves between sites and conformers are taken to be faster than the step. One calculator jumped between all these structures, which is the likely cause of any warning on its trajectory's energy.", "known_errors": ["Against 15 barriers of small molecules on Ru, Rh, Ir and NiAl, derived from measurements (three are those of functionals that match molecular beams, one of them RPBE), the mean absolute error was 0.41 eV (46% of the mean size) in rev-vdW-DF2, 0.50 (55%) in r²SCAN+rVV10, 0.35 (39%) in optB88-vdW and 0.16 (18%) in RPBE. On average rev-vdW-DF2 put the 7 from the gas 0.56 eV (77%) too low, the 5 splittings on the surface 0.29 eV (31%) too low and the 3 recombinations 0.28 eV (22%) too high. In rev-vdW-DF2, 29 differences between them of over 0.2 eV (0.87 on average) were 58% off, and 86% had the right sign. So rev-vdW-DF2 missed our pass mark (0.2 eV and 25%, with differences under 50% off and 85% right in sign). RPBE met it. Trends between faces are barely tested. No measured case had a halogen, a precursor or a large ligand, or was on Mo or a silicide.", "A random 162 steps were searched again on PET-MAD alone, about three times as hard and from another seed. In rev-vdW-DF2 its top was over 0.1 eV lower (about 14% of a typical barrier) in 24, and that much higher in 11. Only 10 of the lower ones were converged saddles that lead to the products, and those were at most 0.5 eV lower.", "As a test of the program alone, VASP made r²SCAN+rVV10 single points on the same structures for 1099 steps of smaller fragments without spin. Its barriers differed from our DFT code's by a mean 0.004 eV (0.6% of their mean size), and by at most 0.03."], "outcome": "The top is a saddle that was converged on DFT's forces, with a negative curvature along its mode. DFT relaxations from its two sides gave the structures before and after it. Those could stop at 0.05 eV/Å, so either may be a shelf and no true minimum.", "top_above_the_reactants_eV": {"rev-vdW-DF2": 0.69, "r²SCAN+rVV10": 0.67, "optB88-vdW": 0.81, "RPBE": 0.78, "range": "0.14 eV, 19% of their mean size (0.14 eV without RPBE)"}, "reaction_energy_eV": {"rev-vdW-DF2": -0.28, "r²SCAN+rVV10": -0.36, "optB88-vdW": -0.18, "RPBE": -0.18, "range": "0.18 eV, 72% of their mean size (0.18 eV without RPBE)", "signs": "agree"}, "rates": {"about": "By transition-state theory, at kT/h over the highest in free energy of the top and the two sides, with no tunnelling, diffusion or count of equivalent paths. Where two fragments meet, a constant is per site, and is to be multiplied by both coverages. The adsorbate's atoms vibrate harmonically on a rigid slab, with imaginary modes and those under 50 cm⁻¹ raised to that, which understates the entropy of what is loosely bound.", "°C": [200, 300, 400], "forward": {"rev-vdW-DF2_zero_point_change_to_the_top_eV": -0.18, "rev-vdW-DF2_prefactor_over_the_top_at_300_°C_per_s": "6.1e+12", "log10_rate_constant_per_s": {"rev-vdW-DF2": [7.3, 8.3, 9.0], "r²SCAN+rVV10": [7.5, 8.5, 9.2], "optB88-vdW": [6.0, 7.2, 8.1], "RPBE": [6.3, 7.5, 8.3], "range": [1.5, 1.3, 1.1], "range_without_RPBE": [1.5, 1.3, 1.1]}}, "backward": {"rev-vdW-DF2_zero_point_change_to_the_top_eV": -0.02, "rev-vdW-DF2_prefactor_over_the_top_at_300_°C_per_s": "1.0e+13", "log10_rate_constant_per_s": {"rev-vdW-DF2": [2.9, 4.7, 6.0], "r²SCAN+rVV10": [2.3, 4.2, 5.6], "optB88-vdW": [2.6, 4.5, 5.8], "RPBE": [3.0, 4.8, 6.0], "range": [0.7, 0.6, 0.4], "range_without_RPBE": [0.6, 0.5, 0.4]}}}, "in_rev-vdW-DF2": {"apart": {"CH2CN*": "C to 1 Mo; C to 3 Mo; N to 3 Mo", "CHCN*": "C to 3 Mo (×2); N to 3 Mo", "H*": "H to 3 Mo"}, "along_the_path": {"before": {"eV_against_the_top_on_the_structures_mesh": -0.64, "parting_C1–H3_Å": 1.09, "bonded": "C to 1 Mo; C to 3 Mo; N to 3 Mo"}, "top": {"eV_against_the_top_on_the_structures_mesh": 0.0, "parting_C1–H3_Å": 1.45, "bonded": "C to 3 Mo (×2); H to 1 Mo; N to 3 Mo"}, "after": {"eV_against_the_top_on_the_structures_mesh": -0.88, "parting_C1–H3_Å": 2.95, "bonded": "C to 3 Mo (×2); H to 3 Mo; N to 3 Mo"}}, "at_the_top": {"bonds_to_the_slab_Å": {"C1–Mo(s)": [2.21, 2.35, 2.56], "H3–Mo(s)": [1.92], "C4–Mo(s)": [2.17, 2.18, 2.34], "N5–Mo(s)": [2.07, 2.15, 2.25]}, "own_bonds_Å": {"C1–H2": 1.09, "C1–C4": 1.45, "C4–N5": 1.35}, "bader_charge_e": -1.73, "bader_charges_e": {"C1": -0.46, "H2": 0.1, "H3": -0.15, "C4": -0.01, "N5": -1.21}, "work_function_eV": {"clean": 4.84, "with_it": 4.63}, "d_band_centre_of_the_bonded_atoms_when_clean_eV": -0.21, "largest_move_of_a_slab_atom_Å": 0.17, "wavenumbers_cm-1": "962i 212 310 337 378 400 488 531 719 747 926 948 1257 1390 3034", "structure_Å": "C1 0.00 0.00 1.72; H2 0.11 0.41 2.72; H3 -1.15 0.80 1.34; C4 -0.11 -1.42 1.45; N5 0.86 -2.36 1.36; Mo(s) -1.60 -0.59 0.10; Mo(s) 0.28 1.91 0.04; Mo(s) 1.36 -0.59 0.07; Mo(s) -0.63 -3.22 0.05; Mo(s) 2.20 -3.27 0.07"}}, "run_times": ["a search for a fragment's poses with the learned potential PET-MAD (69 atoms): 111 s on 16 vCPUs (AMD EPYC).", "a search for a step's saddles with the learned potential PET-MAD (69 atoms): 192 s on 16 vCPUs (AMD EPYC).", "rev-vdW-DF2 search for a saddle and its ends in our DFT code, with the learned potential PET-MAD choosing the steps (69 atoms): 370 s on 16 vCPUs (AMD EPYC).", "rev-vdW-DF2 relaxation of a slab in our DFT code (64 atoms): 29 s on 16 vCPUs (AMD EPYC).", "rev-vdW-DF2 single point on a slab in our DFT code, with a search for lower electronic states, 3 runs (64 to 69 atoms): 19 to 271 s each on 16 vCPUs (AMD EPYC).", "r²SCAN+rVV10 single point on a slab in our DFT code, with a search for lower electronic states, 2 runs (64 to 69 atoms): 116 to 123 s each on 16 vCPUs (AMD EPYC).", "optB88-vdW single point on a slab in our DFT code, with a search for lower electronic states, 2 runs (64 to 69 atoms): 37 to 47 s each on 16 vCPUs (AMD EPYC).", "RPBE single point on a slab in our DFT code, with a search for lower electronic states, 2 runs (64 to 69 atoms): 32 to 33 s each on 16 vCPUs (AMD EPYC).", "searches for saddles and their ends with a learned potential, and not DFT (69 atoms): 19 s on one shared H100.", "rev-vdW-DF2 force constants of an adsorbate by finite differences in our DFT code (69 atoms): 380 s on 16 vCPUs (AMD EPYC)."]}